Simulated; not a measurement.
{"formula": "AgInO2", "space_group": "R-3m", "property": "relaxed structure and ground state", "method": {"name": "r²SCAN", "program": "ABINIT 10.8.3", "in_general": "The crystal is relaxed with density functional theory in ABINIT, a plane-wave PAW code, using r²SCAN, a meta-GGA functional, with spin. DFT starts from a learned potential's guess (PET-MAD or PET-OMat) where that lies near the starting structure, and from the starting structure too where the guess goes far. A few collinear magnetic orders are tried wherever a moment survives, and the relaxation keeps the starting symmetry unless such an order lowers it. All this is at 0 K, for perfectly ordered crystals, without zero-point energy, spin–orbit coupling, a Hubbard U or long-range dispersion forces. ABINIT's PAW files are the JTH set, which was made with PBE.", "caveats": ["With this program's PAW files, the formation energies of some oxides, nitrides and fluorides lay 0.04 to 0.07 eV per atom from another program's in tests."]}, "values": {"volume_Å3_per_atom": 14.75, "density_g_per_cm3": 7.17, "formation_energy_eV_per_atom": -1.235, "band_gap_eV": 0.71, "least_direct_gap_eV": 1.48, "magnetic_order": "none"}, "structure": {"cell": {"a": 3.285, "c": 18.94}, "sites": [["Ag", "3a", 0, 0, 0], ["In", "3b", 0, 0, 0.5], ["O", "6c", 0, 0, 0.1101]], "relaxed_in": "r²SCAN", "starting_structure": "a measured one from the Crystallography Open Database", "before_relaxation": {"space_group": "R-3m", "cell": {"a": 3.277, "c": 18.878}, "sites": [["Ag", "3a", 0, 0, 0], ["In", "3b", 0, 0, 0.5], ["O", "6c", 0, 0, 0.11]]}}, "measured": ["Measured at an unlisted temperature: a = 3.277 Å and c = 18.878 Å (Köhler and Jansen, Journal of Solid State Chemistry, 1987; COD 1509397). The relaxed volume is 0.8% larger. In the measured cell, the relaxed fractional coordinates put every atom within 0.01 Å of its measured place."], "notes_on_the_results": {"notes": ["Relaxed AgInO₂: space group R-3m, 4 atoms in the primitive cell, 14.75 Å³ per atom, 7.17 g/cm³", "Neighbours: Ag has 2 O at 2.08 Å (180° apart). In has 6 O at 2.18 Å [InO₆ octahedron, angles 82 to 98°]. O has 1 Ag at 2.08 Å and 3 In at 2.18 Å. The shortest Ag–Ag distance is 3.28 Å, In–In 3.28 Å and Ag–In 3.68 Å.", "Formation energy: −1.235 eV per atom, from fcc Ag (space group Fm-3m), fcc In (space group Fm-3m) and O₂ molecules.", "Magnetism: no moments. No lower state came from starting with parallel or opposed spins.", "Band gap (r²SCAN): 0.71 eV, indirect, from a point near k = (0.13, 0.44, 1) to Γ. The least direct gap is 1.48 eV, at Γ. Here k is in the reciprocal axes of the conventional cell."]}, "run_times": {"this_calculation": ["ABINIT, r²SCAN single point, 6 runs: from 40 s (4 atoms, 200 k-points, light settings) to 3.1 min (8 atoms, 100 k-points, spin-polarised, light settings) on 16 vCPUs (AMD EPYC), summing to 8.1 min.", "The learned potential PET-OMat, finite-difference Hessian to precondition DFT's relaxation (4 atoms): 8 s on 4 vCPUs (AMD EPYC).", "ABINIT, r²SCAN relaxation (4 atoms, 196 k-points, 2 steps): 2.1 min on 16 vCPUs (AMD EPYC).", "ABINIT, r²SCAN single point with band energies (4 atoms, 400 k-points, bands at 247 k-points): 1.7 min on 16 vCPUs (AMD EPYC).", "Together these used 3.2 vCPU-hours."]}}